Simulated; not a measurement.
{"formula": "CuBr", "space_group": "F-43m", "property": "relaxed structure and ground state", "method": {"name": "vdW-DF-cx", "program": "VASP 6.6.1", "in_general": "The crystal is relaxed with density functional theory in VASP, a plane-wave PAW code, using vdW-DF-cx, a nonlocal van der Waals functional, with spin. DFT starts from a learned potential's guess (PET-MAD or PET-OMat) where that lies near the starting structure, and from the starting structure too where the guess goes far. A few collinear magnetic orders are tried wherever a moment survives, and the relaxation keeps the starting symmetry unless such an order lowers it. All this is at 0 K, for perfectly ordered crystals, without zero-point energy, spin–orbit coupling or a Hubbard U. VASP gives the energies, forces and stresses, and our own optimiser moves the atoms and the cell, with the stress corrected for the finite cutoff."}, "structure": {"cell": {"a": 5.627}, "sites": [["Cu", "4a", 0, 0, 0], ["Br", "4c", 0.25, 0.25, 0.25]], "relaxed_in": "vdW-DF-cx", "starting_structure": "a measured one from the Crystallography Open Database", "before_relaxation": {"space_group": "F-43m", "cell": {"a": 5.695}, "sites": [["Cu", "4a", 0, 0, 0], ["Br", "4c", 0.25, 0.25, 0.25]]}}, "values": {"volume_Å3_per_atom": 22.27, "density_g_per_cm3": 5.35, "formation_energy_eV_per_atom": -0.198, "band_gap_eV": 0.46, "least_direct_gap_eV": 0.46, "magnetic_order": "none"}, "measured": ["Measured at an unlisted temperature: a = 5.695 Å (Hull and Keen, Physical Review B, 1994; COD 9013929). The relaxed volume is 3.5% smaller."], "notes_on_the_results": {"notes": ["Relaxed CuBr: space group F-43m, 2 atoms in the primitive cell, 22.27 Å³ per atom, 5.35 g/cm³", "Neighbours: Cu has 4 Br at 2.44 Å [CuBr₄ tetrahedron]. Br has 4 Cu at 2.44 Å. The shortest Cu–Cu distance is 3.98 Å.", "Formation energy: −0.198 eV per atom, from fcc Cu (space group Fm-3m) and solid Br₂ (space group Cmce).", "Magnetism: no moments. No lower state came from starting with parallel or opposed spins.", "Band gap (vdW-DF-cx): 0.46 eV, direct, at Γ."]}, "run_times": {"this_calculation": ["VASP, vdW-DF-cx single point, 5 runs: from 8 s (2 atoms, 6×6×6 k-mesh, light settings) to 27 s (4 atoms, 108 k-points, spin-polarised, light settings) on 16 vCPUs, summing to 70 s.", "The learned potential PET-OMat, finite-difference Hessian to precondition DFT's relaxation (2 atoms): 9 s on 4 vCPUs (AMD EPYC).", "VASP, vdW-DF-cx relaxation (2 atoms, 6×6×6 k-mesh, 2 steps): 12 s on 16 vCPUs (AMD EPYC).", "VASP, vdW-DF-cx single point with band energies (2 atoms, 432 k-points, bands at 110 k-points): 27 s on 16 vCPUs (AMD EPYC).", "Together these used 30 vCPU-minutes."]}}